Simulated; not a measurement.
{"formula": "C28H38Cl2Cu2N2P2PtS2", "space_group": "P-1", "property": "orbital make-up of the electronic states", "method": {"name": "r²SCAN+rVV10, with Löwdin's projections of the states", "program": "our DFT code", "known_error": "In our tests on 61 crystals, our DFT code and VASP agreed within 0.05 eV on a centre and 1 point on a share nine times in ten, but another choice of orbitals often changes a share by 10 to 60% of itself, and typically moves a centre by 0.1 eV, or by 0.3 for an early metal's d and 0.7 for a metal's p."}, "notes": ["Our DFT code projects the states on free atoms' orbitals, made orthogonal by Löwdin's method, and our own script averages over energy, so counts and shares are approximate.", "A shell's centre is the mean energy of the middle 80% of its filled states, over all its element's atoms, and its marks are the means around their 10% and 90% points. Its count includes its share of the bonds, so a formally empty shell has one too.", "What a shell has below the lowest energy that is counted, as in the 2s bands of N, O and F, is left out, so its count can be short.", "Energies are from the valence-band top, and states are counted down to −12 eV. A shell may have gaps between its marks, so its centre is a mean and needn't be a level. Weight in a distant band can pull a mark far out, and the centre too.", "The shares of the highest filled and the lowest empty state are means over any states that are degenerate with them. Those within 0.3 eV can differ, since a flatter band nearby can outweigh that state.", "The rest of the states lies in shells that aren't named, such as most elements' outer s, or in no orbital, as between the atoms. Most metals' empty p shells aren't projected on, so their neighbours' counts and shares take in part of that weight.", "These states are calculated without spin–orbit coupling, which would split Pt 5d.", "The remaining notes are on the crystal's structure and ground state.", "r²SCAN binds monovalent Cu in halides too weakly against divalent Cu and the metal, by 0.3 to 0.5 eV for each Cu atom in our tests against measurement. So it makes the real CuCl, CuBr and CuI unstable, and halides with less Cu too stable.", "r²SCAN+rVV10 puts Cu's and Ag's filled d levels too high, so such a compound's gap is typically 0.6 to 1.1 eV too narrow, and can close."], "values": {"filled_shells": {"N 2p": {"electrons_per_atom": 3.5, "centre_eV": -4.26, "lower_mark_eV": -5.9, "upper_mark_eV": -3.7}, "H 1s": {"electrons_per_atom": 0.6, "centre_eV": -6.05, "lower_mark_eV": -8.8, "upper_mark_eV": -3.9}, "Pt 5d": {"electrons_per_atom": 8.7, "centre_eV": -2.9, "lower_mark_eV": -6.5, "upper_mark_eV": -1.1}, "Cu 3d": {"electrons_per_atom": 9.6, "centre_eV": -1.36, "lower_mark_eV": -3.5, "upper_mark_eV": -0.4}, "C 2p": {"electrons_per_atom": 3.0, "centre_eV": -5.47, "lower_mark_eV": -8.7, "upper_mark_eV": -2.2}, "P 3p": {"electrons_per_atom": 2.4, "centre_eV": -4.49, "lower_mark_eV": -7.0, "upper_mark_eV": -1.7}, "S 3p": {"electrons_per_atom": 3.8, "centre_eV": -3.24, "lower_mark_eV": -6.9, "upper_mark_eV": -0.5}, "Cl 3p": {"electrons_per_atom": 5.6, "centre_eV": -3.36, "lower_mark_eV": -4.8, "upper_mark_eV": -1.0}}, "shares_within_0.3_eV_of_the_valence_band_top_percent": {"C 2p": 34, "Cu 3d": 34, "S 3p": 13, "Cl 3p": 8, "Pt 5d": 7, "H 1s": 1, "P 3p": 1, "the rest": 3}, "shares_within_0.3_eV_of_the_conduction_band_bottom_percent": {"C 2p": 65, "Cu 3d": 7, "P 3p": 3, "S 3p": 3, "H 1s": 2, "Cl 3p": 2, "the rest": 17}, "shares_of_the_highest_filled_state_percent": {"C 2p": 38, "Cu 3d": 25, "S 3p": 18, "Pt 5d": 10, "Cl 3p": 5, "H 1s": 1, "the rest": 3}, "shares_of_the_lowest_empty_state_percent": {"C 2p": 59, "Cu 3d": 8, "P 3p": 5, "H 1s": 3, "S 3p": 2, "Cl 3p": 1, "the rest": 21}}, "structure": {"cell": {"a": 9.071, "b": 9.464, "c": 9.82, "alpha": 102.41, "beta": 95.78, "gamma": 89.68}, "sites": [["N", "2i", 0.0304, 0.7204, 0.5352], ["H", "2i", 0.0287, 0.3588, 0.929], ["H", "2i", 0.0316, 0.6067, 0.8124], ["H", "2i", 0.0841, 0.6521, 0.2339], ["H", "2i", 0.1173, 0.1603, 0.6348], ["H", "2i", 0.1526, -0.0129, 0.6735], ["H", "2i", 0.1677, 0.0701, 0.3632], ["H", "2i", 0.1649, 0.6802, 0.0841], ["H", "2i", 0.1429, 0.486, 0.7016], ["H", "2i", 0.1771, 0.8959, 0.4065], ["H", "2i", 0.2179, 0.6561, 0.8014], ["H", "2i", 0.2296, 0.1438, 0.7916], ["H", "2i", 0.2228, 0.3694, 0.3982], ["H", "2i", 0.2842, 0.9355, 0.2765], ["H", "2i", 0.3403, 0.5923, 0.5383], ["H", "2i", 0.3327, 0.84, 0.6064], ["H", "2i", 0.4116, 0.4417, 0.036], ["H", "2i", 0.475, 0.329, 0.8249], ["H", "2i", 0.4877, 0.7568, 0.6836], ["H", "2i", 0.4935, 0.9442, 0.6824], ["Pt", "1a", 0, 0, 0], ["Cu", "2i", 0.3603, 0.0888, 0.0412], ["C", "2i", 0.0656, 0.6959, 0.1394], ["C", "2i", 0.0692, 0.6671, 0.6277], ["C", "2i", 0.1188, 0.5996, 0.7424], ["C", "2i", 0.1335, 0.1006, 0.7185], ["C", "2i", 0.1556, 0.1489, 0.0833], ["C", "2i", 0.1792, 0.9545, 0.3223], ["C", "2i", 0.2438, 0.2547, 0.1281], ["C", "2i", 0.2874, 0.436, 0.3486], ["C", "2i", 0.307, 0.3899, 0.2062], ["C", "2i", 0.3542, 0.5625, 0.4278], ["C", "2i", 0.3956, 0.4761, 0.1459], ["C", "2i", 0.4416, 0.648, 0.367], ["C", "2i", 0.4532, 0.8381, 0.6241], ["C", "2i", 0.4607, 0.6034, 0.2243], ["P", "2i", 0.0299, 0.888, 0.188], ["S", "2i", 0.4674, 0.1924, 0.54], ["Cl", "2i", 0.3998, 0.8472, 0.9771]], "relaxed_in": "r²SCAN+rVV10", "starting_structure": "a measured one from the Crystallography Open Database"}, "ground_state": {"method": "r²SCAN+rVV10", "program": "our DFT code", "energy_above_hull_meV_per_atom": 208, "magnetic_order": "none"}, "notes_on_the_results": {"notes": ["The remaining notes are on the crystal's structure and ground state.", "Its volume ends 5% smaller than in the measured structure from which it began. The calculation leaves out thermal and zero-point expansion."]}, "run_times": {"this_property": ["Our DFT code, r²SCAN+rVV10 single point with density of states (77 atoms, 3×3×3 k-mesh, 6×6×6 k-mesh for the density of states): 3.5 min on 16 vCPUs (AMD EPYC)."]}}